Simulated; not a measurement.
{"formula": "VPdPt2", "space_group": "P4/mmm", "property": "magnetocrystalline anisotropy and orbital moments", "method": {"name": "r²SCAN with spin–orbit coupling, in the projected form, by second variation, summed by tetrahedra", "program": "dft", "known_error": "On 20 ferromagnetic metals in our tests, given their measured structures and orders, it had the measured easy direction for 16 and the anisotropy constant within a factor of two for 10, but another order can reverse its sign. r²SCAN has no unique form for spins that can tilt. On 60 random magnets with small cells, in the DFT code but with smearing, older PAW data and coarser k-meshes, the spin–orbit part in its multicollinear form, which we trust less, differed from the projected form's by a median of 21%, and had the other sign for 6. In the projected form, second variation came within 10% of self-consistent runs for 56 of the 58 of those that had both."}, "notes": ["With so heavy an element, second variation can be a third off a self-consistent result.", "The anisotropy is for 0 K, and includes the dipolar energy. We haven't tested the orbital moments against measurements.", "The remaining notes are on the crystal's structure and ground state.", "r²SCAN can give a metal moments that are too large, or that the real one lacks, and can choose the wrong order."], "structure": {"cell": {"a": 3.895, "c": 3.877}, "sites": [["V", "1a", 0, 0, 0], ["Pd", "1c", 0.5, 0.5, 0], ["Pt", "2e", 0, 0.5, 0.5]], "relaxed_in": "r²SCAN", "starting_structure": "a calculated one from the Alexandria database"}, "values": {"anisotropy_constant_MJ_per_m3": -2.03, "anisotropy_energy_meV_per_magnetic_atom": -0.75, "easy_plane_at_right_angles_to": "c", "direction_is_clear_of_the_k_point_error": true, "field_that_turns_it_out_of_the_plane_T": 19, "spin_magnetisation_T": 0.27, "orbital_moments_μB": {"spins along c": {"V": -0.022, "Pd": -0.007, "Pt": 0.068}, "spins along [110]": {"V": 0.003, "Pd": 0.002, "Pt": 0.065}}}, "ground_state": {"method": "r²SCAN", "program": "dft", "energy_above_hull_meV_per_atom": 15, "magnetic_order": "ferromagnetic"}, "notes_on_the_results": {"notes": ["Spin–orbit coupling is added to the collinear state by second variation. In r²SCAN the spin moments within atomic spheres are V 1.64, Pd −0.12, Pt −0.14 μB.", "The spins lie in the plane at right angles to c. Along c they cost 0.75 meV per magnetic atom more, so K = −2.03 MJ/m³, to within about 0.16 from the k-points and how they are summed.", "In meV per magnetic atom, the energy along [110] less that along c is made of −0.80 from spin–orbit coupling in second variation with smearing, +0.05 from removing the smearing and +0.00 from the dipolar fields between the atoms (without a sample's shape). Half the change in each element's spin–orbit energy is V +0.11, Pd −0.27, Pt −0.73. That splits what two elements cause together equally between them, and would add up to the first part if second order were exact.", "Orbital moments are means over a site's atoms, projected on orthogonalised (Löwdin) atomic orbitals, in second variation, and positive where parallel to the atom's spin.", "As a magnet it has no easy axis, and so no magnetic hardness.", "The dipolar part is summed over the spin density of the run without spin–orbit coupling. It leaves out each atom's field on itself, taking an atom to be all the points that lie nearest to it.", "In its projected form, r²SCAN sees the spin density only along the direction that is being tested, so a tilt of the spins away from that direction has no exchange field.", "The finest k-mesh has 18,522 points. The directions' energies are summed on it by tetrahedra, which have no smearing but converge more slowly with the k-mesh. The density, the spin and orbital moments and the elements' shares have a Gaussian smearing of 0.1 eV. The PAW data and the cutoff, of 627 eV, are the defaults of the DFT code."]}, "run_times": {"this_property": ["r²SCAN single point (4 atoms, 686 k-points, spin-polarised): 25 s on 4 vCPUs (Intel Xeon).", "NumPy and SciPy, dipolar sum over the spin density: 2 s on 4 vCPUs (Intel Xeon).", "r²SCAN single point with force-theorem magnetic anisotropy, continued from the converged state, 2 runs (4 atoms, 686 k-points, spin-polarised): 2.8 min (5,488-point k-mesh for the non-self-consistent bands) and 6.3 min (18,522-point k-mesh for the non-self-consistent bands) on 4 vCPUs (Intel Xeon).", "Together these used 38 vCPU-minutes."]}}